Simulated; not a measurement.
{"title": "Selective deposition: a molecule's loss from a full layer of MeSO₃H [methanesulfonic acid] on methylated amorphous SiO₂ (a model of SiOCH), with 2.8 Si–CH₃ and 1.4 OH per nm², by H₂ [hydrogen]", "notation": "A star marks what is bound to the surface. Where an atom or a bond is called the face's, it may be the layer's.", "scope": "Only a few sorts of loss were searched, and “the by-product” is whatever leaves the layer. No other isomer of what leaves was searched.", "series": [{"series": "Selective deposition: a molecule's loss from a layer of MeSO₃H [methanesulfonic acid] on each surface, by H₂ [hydrogen]", "what_changes": "the surface"}, {"series": "Selective deposition: a molecule's loss from a layer of each inhibitor on methylated amorphous SiO₂ (a model of SiOCH), with 2.8 Si–CH₃ and 1.4 OH per nm², by H₂ [hydrogen]", "what_changes": "the inhibitor"}, {"series": "Selective deposition: a molecule's loss from a layer of MeSO₃H [methanesulfonic acid] on methylated amorphous SiO₂ (a model of SiOCH), with 2.8 Si–CH₃ and 1.4 OH per nm², by each co-reactant", "what_changes": "the co-reactant"}], "method": {"slab": "The slab was cut from a glass that the learned potential PET-MAD-S 1.6 quenched from the melt, and that r²SCAN+rVV10 relaxed to zero stress. Its lower part is held, and the cut bonds there are capped with H or OH. That potential chose which silanols to condense, and CH₃ then took the place of four of the six OH that were left. One OH lies in the open, and the other is sheltered, on a Si that also bears a CH₃. r²SCAN+rVV10 relaxed that, and found none of a learned potential's annealed forms lower. It carries a layer of CH₃SO₃ from MeSO₃H, held by O–Si bonds, in place of some of the face's OH (MeSO₃H + OH* → CH₃SO₃* + H₂O), with 1 in the cell, or 0.7 per nm². Learned potentials proposed that packing, and it's full by our own criterion. For each sort of loss up to three molecules were tried, from the half that the potential finds better held (or the nearest pairs, for a disulfide), and the easiest is given. A weaker one may go sooner, and the last ones later. For this record DFT relaxed all but the 34 held atoms of the slab's 115 (Si₂₉C₅H₂₂SO₅₈), in a periodic cell of 12.05 by 12.04 Å at 91° (1.45 nm²) that is 27.5 Å high.", "dft": "Plane-wave PAW DFT, with a cutoff of 540 eV (around which the plane waves fade out), the Γ point alone, Gaussian smearing of 0.01 eV and a dipole correction. Each gas is one molecule in a box, at the same cutoff. Structures were converged on r²SCAN+rVV10's own forces, to 0.03 eV/Å unless a doubt says otherwise, by our optimiser, in which a learned potential only chooses the next point. Each energy is then a single point with a search for lower electronic states, magnetic ones included. The values in HSE06-D3(BJ), optB88-vdW, rev-vdW-DF2 and ωB97M-V are such single points on r²SCAN+rVV10's structures, and not those methods' own minima or saddles.", "search_for_poses": "The bound state is the lowest unreacted one that the searches for reactions met, so only places near the reacting sites were tried.", "search_for_reactions": "The sorts of reaction were chosen by rule, from the molecule's groups and the face's sites. Each was searched with the potential PET-MAD (PET-MAD-S 1.6, learned from r²SCAN without spin), with D3(BJ) added, from many docked starts at a few sites of each kind, by climbing from half-made bonds and by driving them. DFT followed the likeliest paths of the likeliest sorts, going by their tops and by how firmly their products are held. A product is its own path's, and a lower one may lie at another site. A saddle has a negative curvature in DFT, and was followed down on both sides. No barrier was searched for between the gas, the bound state and a path's own start. A lower path, or another reaction altogether, may exist.", "warnings": "The optimiser's points go through the program's interface for dynamics, which can warn of a trajectory's energy whenever the search jumps to an unrelated structure. A real change of electronic state at a given structure shows against its single point, and is then listed as a doubt.", "states": "All of these are r²SCAN+rVV10's, unless a key names another method. An atom's number is its place in the cell, and a bonded neighbour is any atom within about 1.3 times the sum of the covalent radii, which at a saddle can be a mere contact. Energies count from the surface before the step, with any arriving gas far away. An imaginary wavenumber is from DFT's curvature along a direction that the optimiser's model gave, so its size is a lower limit. A slab's gap and edges are those of the whole thin slab at its k-points, surface states and underside included, so they aren't the material's own. Where a molecule has no bound empty level, its LUMO is a state of its box. The dipole is the whole cell's, and is positive where its positive end is on top. Lists of vibrations hold the other atoms still, and so can give a smaller imaginary one. Positions are those of the molecule and the atoms that hold it, with the vacuum along +z."}, "known_errors": ["This method's transition states missed our check against measurements: r²SCAN+rVV10 put 18 of 19, mostly of small molecules on silicon and metals, lower against the gas than experiments do, and was off by 0.38 eV on average (76% of their mean size, or 3.7 decades in a rate at 250 °C), and rev-vdW-DF2 by 0.30 eV (59%). A second check judged r²SCAN+rVV10's mean errors by pass marks that we fixed beforehand. Its measurements are mostly of small molecules, and its desorptions mostly of weakly bound ones, near 200 K. The 55 free-energy barriers to desorption from metals were 22% off, mostly too high, which passes, but is no better than guessing one value for all (rev-vdW-DF2 was 30% off, mostly too low, and misses). Without Au and Ag r²SCAN+rVV10's error is 32%, which would miss. The 31 on bare oxides and graphite were 18% off, which passes (rev-vdW-DF2 was 29% off, and misses). The 20 prefactors of desorption were 1.5 decades off, mostly too high, which only just passes, but is no better than guessing one value for all. The 16 free-energy barriers to a first reaction on metals were 26% off, mostly too low, which misses (rev-vdW-DF2 was 26% off, mostly too low, and misses). The 14 free-energy barriers to a layer's decomposition on metals were 51% off, mostly too high, which misses, and is no better than guessing one value for all (rev-vdW-DF2 was 50% off, and misses). The worst was four times too high, in a perfect layer that left its fragments no free site, and 3 more layers gave no value. The 10 chances that a precursor reacts at a collision were 4.2 decades off, too high in 8, which misses, and is no better than guessing one value for all (rev-vdW-DF2 was 4.0 decades off, too high in 8, and misses). About half of those references are our estimates from the dose that saturates a face, whereas the calculation is for its best site. The 12 chances that H₂ or CH₄ reacts at a collision with a metal were 1.6 decades off, too high in 12, which passes (rev-vdW-DF2 was 1.0 decades off, too high in 10, and passes). The 43 full layers' densities were 27% off, which misses. On metals the outcome was right for 42 of 43 molecules that react on heating, and 18 of 27 that leave whole, which misses. Another 5 of its slowest cases hadn't ended. No rate was checked for a precursor of Mo, Ru or Hf, on a native oxide, or for any precursor on a layer.", "Outside the rates, energies are electronic ones, extrapolated to no smearing, with no zero-point, thermal or entropy terms and no spin–orbit coupling. They hold for this slab and coverage, and the slab's size wasn't varied for this case.", "The layer is one small, perfect patch, and its neighbours' rearranging adds noise to every energy. A molecule beside a gap, a step or an earlier loss may go much sooner. One that has made further bonds to the face or to its neighbours, which this layer leaves out, may go much later.", "These are calculated steps on ideal slabs, and no forecast of whether or where a film grows, even where the methods agree. A rule that we built on such steps called 22 of 50 published cases of selective deposition rightly (44%), where always saying “no selectivity” gets 25.", "The SiOCH slab may not be in its lowest form. "], "doubts": ["This is one patch of 1.5 nm² of one glass, whose sites differ from each other and from other patches'. It has strained small rings, and hollows about 5 Å deep. Its methyls are all on top, where a real low-k film also has them inside, and often pores."], "binding": {"value": {"quantity": "adsorption energy, which is negative where it binds. With its sign turned it's the barrier to desorption, if none lies in the way of adsorption", "eV": {"r²SCAN+rVV10": -0.07, "HSE06-D3(BJ)": -0.11, "optB88-vdW": -0.14, "rev-vdW-DF2": -0.1, "ωB97M-V": -0.09}, "agreement": "The slab's 5 methods with dispersion agree on the sign, and span 0.07 eV, about a value near zero."}, "held_by": "no bond or hydrogen bond, going by distances", "shortest_distances_Å": {"its H to the face's Si": 3.57}, "states": {"the surface alone": {"bonded_neighbours_Å": {"O53": "Si41 1.63, Si52 1.64", "Si74": "O77 1.62, O78 1.65, O63 1.66, C94 1.83"}, "bader_charges_e": {"O53": -1.68, "Si74": 3.25}, "gap_eV": {"r²SCAN+rVV10": 6.39, "HSE06-D3(BJ)": 7.43}, "band_edges_from_the_vacuum_eV": {"r²SCAN+rVV10": {"highest_filled": -7.73, "lowest_empty": -1.34}, "HSE06-D3(BJ)": {"highest_filled": -8.56, "lowest_empty": -1.14}}, "dipole_e_Å": -0.08}, "the free molecule": {"bonded_neighbours_Å": {"H116": "H117 0.74", "H117": "H116 0.74"}, "bader_charges_e": {"H116": 0.0, "H117": 0.0}, "homo_lumo_gap_eV": {"r²SCAN+rVV10": 10.91, "HSE06-D3(BJ)": 11.49}}, "the bound molecule": {"bonded_neighbours_Å": {"O53": "Si41 1.63, Si52 1.64", "Si74": "O77 1.62, O78 1.65, O63 1.66, C94 1.83", "H116": "H117 0.74", "H117": "H116 0.74"}, "bader_charges_e": {"O53": -1.68, "Si74": 3.25, "H116": -0.02, "H117": 0.02, "sum over the atoms from the gas": 0.0}, "gap_eV": {"r²SCAN+rVV10": 6.41, "HSE06-D3(BJ)": 7.44}, "dipole_e_Å": -0.11}}, "vibrations": {"method": "r²SCAN+rVV10, harmonic, with imaginary wavenumbers written as negative", "moving_atoms": "H2", "zero_point_energy_less_the_reactants_eV": 0.04, "wavenumbers_per_cm": [4381, 231, 154, 136, 84, 33]}, "positions_Å": "Si41 13.36 3.31 11.67; Si52 14.06 0.29 12.14; O53 14.03 1.92 12.21; O63 19.09 2.77 13.52; Si74 19.38 1.87 14.89; O77 18.23 0.73 14.92; O78 20.77 1.00 14.79; C94 19.26 2.77 16.48; H116 16.11 3.25 14.41; H117 15.71 2.69 14.71"}, "reactions": [{"sort": "the group's replacement by the co-reactant", "equation": "CH₃O₃S* + H₂ → MeSO₃H + H*", "reacting_bonds": {"where_the_path's_search_began": "at a Si atom bonded to four O, for the first molecule that was tried", "bonds_to_form": ["H117–O111", "H116–Si71"], "bonds_to_break": ["H116–H117", "O110–Si71"]}, "outcome": "One saddle was found on the path.", "values": [{"quantity": "barrier, from the bound molecule to the highest saddle", "eV": {"r²SCAN+rVV10": 1.77, "HSE06-D3(BJ)": 1.71, "optB88-vdW": 1.81, "rev-vdW-DF2": 1.7, "ωB97M-V": 1.85}, "agreement": "The slab's 5 methods with dispersion span 0.15 eV, or 8% of r²SCAN+rVV10's value."}, {"quantity": "energy of the highest saddle, from the reactants apart", "eV": {"r²SCAN+rVV10": 1.7, "HSE06-D3(BJ)": 1.6, "optB88-vdW": 1.67, "rev-vdW-DF2": 1.6, "ωB97M-V": 1.75}, "agreement": "The slab's 5 methods with dispersion agree on the sign, and span 0.15 eV, or 9% of r²SCAN+rVV10's value."}, {"quantity": "reaction energy with all the products on the surface, from the reactants apart", "eV": {"r²SCAN+rVV10": 0.82, "HSE06-D3(BJ)": 0.67, "optB88-vdW": 0.72, "rev-vdW-DF2": 0.72, "ωB97M-V": 0.78}, "agreement": "The slab's 5 methods with dispersion agree on the sign, and span 0.15 eV, or 18% of r²SCAN+rVV10's value."}, {"quantity": "reaction energy with the by-product in the gas, from the reactants apart", "eV": {"r²SCAN+rVV10": 1.34, "HSE06-D3(BJ)": 1.26, "optB88-vdW": 1.35, "rev-vdW-DF2": 1.17, "ωB97M-V": 1.33}, "agreement": "The slab's 5 methods with dispersion agree on the sign, and span 0.18 eV, or 13% of r²SCAN+rVV10's value."}, {"quantity": "desorption energy of the by-product, which includes the surface's relaxation afterwards, with no barrier searched for", "eV": {"r²SCAN+rVV10": 0.52, "HSE06-D3(BJ)": 0.59, "optB88-vdW": 0.63, "rev-vdW-DF2": 0.46, "ωB97M-V": 0.55}, "agreement": "The slab's 5 methods with dispersion agree on the sign, and span 0.17 eV, or 33% of r²SCAN+rVV10's value."}], "states": [{"state": "the path's start", "is": "a minimum", "energy_eV": 0.02, "lengths_Å": {"H117–O111": 2.87, "H116–Si71": 5.03, "H116–H117": 0.74, "O110–Si71": 1.65}}, {"state": "the saddle", "is": "a saddle", "energy_eV": 1.7, "lengths_Å": {"H117–O111": 1.03, "H116–Si71": 1.53, "H116–H117": 1.28, "O110–Si71": 2.01}, "angles_deg": {"H116–H117–O111": 160, "H117–H116–Si71": 130, "O110–Si71–H116": 82}, "imaginary_wavenumber_per_cm": 67, "bonded_neighbours_Å": {"Si71": "H116 1.53, O78 1.65, O65 1.65, O66 1.67, O110 2.01", "O110": "S109 1.48, Si71 2.01", "O111": "H117 1.03, S109 1.55", "H116": "Si71 1.53", "H117": "O111 1.03"}, "bader_charges_e": {"Si71": 3.27, "O110": -1.45, "O111": -1.29, "H116": -0.67, "H117": 0.59}, "gap_eV": {"r²SCAN+rVV10": 6.1, "HSE06-D3(BJ)": 7.07}, "dipole_e_Å": 0.05}, {"state": "the path's end", "is": "a minimum", "energy_eV": 0.82, "lengths_Å": {"H117–O111": 0.97, "H116–Si71": 1.47, "H116–H117": 1.94, "O110–Si71": 3.53}, "bonded_neighbours_Å": {"Si71": "H116 1.47, O65 1.61, O78 1.62, O66 1.64", "O110": "S109 1.44", "O111": "H117 0.97, S109 1.60", "H116": "Si71 1.47", "H117": "O111 0.97"}, "bader_charges_e": {"Si71": 3.25, "O110": -1.39, "O111": -1.25, "H116": -0.71, "H117": 0.61}, "gap_eV": {"r²SCAN+rVV10": 6.43, "HSE06-D3(BJ)": 7.4}, "dipole_e_Å": 0.02}, {"state": "the surface after the step", "is": "a minimum", "lengths_Å": {"H116–Si71": 1.47}, "bonded_neighbours_Å": {"Si71": "H116 1.47, O78 1.62, O65 1.62, O66 1.65", "H116": "Si71 1.47"}, "bader_charges_e": {"Si71": 3.24, "H116": -0.7}, "gap_eV": {"r²SCAN+rVV10": 6.38, "HSE06-D3(BJ)": 7.42}, "band_edges_from_the_vacuum_eV": {"r²SCAN+rVV10": {"highest_filled": -7.72, "lowest_empty": -1.33}, "HSE06-D3(BJ)": {"highest_filled": -8.55, "lowest_empty": -1.13}}, "dipole_e_Å": -0.1}, {"state": "the leaving gas", "is": "a molecule of CH₄SO₃", "lengths_Å": {"H117–O111": 0.97}, "bonded_neighbours_Å": {"O110": "S109 1.43", "O111": "H117 0.97, S109 1.61", "H117": "O111 0.97"}, "bader_charges_e": {"O110": -1.38, "O111": -1.24, "H117": 0.62}, "homo_lumo_gap_eV": {"r²SCAN+rVV10": 7.47, "HSE06-D3(BJ)": 8.05}}], "vibrations_at_its_top": {"method": "r²SCAN+rVV10, harmonic, with imaginary wavenumbers written as negative", "moving_atoms": "CH5O4SSi", "zero_point_energy_less_the_reactants_eV": 0.21, "wavenumbers_per_cm": [3162, 3154, 3048, 2713, 1891, 1446, 1442, 1391, 1348, 1311, 1212, 1048, 1033, 985, 971, 969, 900, 764, 727, 607, 565, 521, 504, 465, 383, 329, 322, 308, 253, 236, 216, 98, 82, 57, 38, -50]}, "positions_Å": {"the saddle": "O65 10.68 1.68 13.45; O66 10.66 -0.84 13.91; Si71 10.29 0.61 14.65; O78 8.76 1.17 14.87; C108 14.05 0.28 16.51; S109 12.63 1.29 16.76; O110 11.95 1.41 15.45; O111 11.70 0.45 17.67; O112 13.00 2.50 17.40; H113 14.71 0.81 15.82; H114 13.74 -0.68 16.10; H115 14.53 0.15 17.48; H116 10.23 -0.07 16.02; H117 10.95 0.09 17.06", "the surface after the step": "O65 10.76 1.82 13.42; O66 10.59 -0.81 13.88; Si71 10.32 0.69 14.50; O78 8.77 1.02 14.85; H116 11.13 0.83 15.71"}}], "rates": {"about": "Rates are by transition-state theory, from each named method's energies on r²SCAN+rVV10's structures, with a value for each temperature. The spread is the range of the methods' logarithms. rev-vdW-DF2 and optB88-vdW are close kin, so their agreement shows little. Gases are ideal, with their translation, rigid rotation, symmetry number and spin. Calculated vibrations are r²SCAN+rVV10's harmonic ones, of the whole molecule and of the surface's light atoms that it engages. A small imaginary one counts as real, and any under 50 cm⁻¹ is raised to that. Every site is taken to cover 0.2 nm², to match the calculated one, to ignore its neighbours and to trap each molecule that strikes it while it's empty. Desorption follows from that by detailed balance. “At once” marks a constant over kT/h, about 10¹³ s⁻¹, where this theory fails and no spread is given. A reaction's rate is how fast an unreacted site is converted for good, if that were its only reaction. A layer's group that leaves as a molecule counts as lost only once it's in the gas. The rate includes the wait for a molecule, so it can't exceed the collisions, and methods that all reach that limit may still differ on the barrier. Tunnelling, other conformers and a weakly bound molecule's free gliding are left out, so the spread isn't the whole error. These are single steps on an ideal face, and not rates of growth.", "celsius": [150, 250, 350, 450], "gas_pressure_Pa": 10, "log10_collisions_with_a_site_per_second": [5.3, 5.2, 5.2, 5.1], "the_whole_molecule": {"vibrations": "calculated", "entropy_of_adsorption_J_per_mol_K_at_250_C_and_1_bar": -57, "desorption": {"log10_prefactor_per_second_at_250_C": 12.0, "arrhenius_activation_energy_eV_at_250_C": {"rev-vdW-DF2": 0.01, "optB88-vdW": 0.05, "HSE06-D3(BJ)": 0.02, "ωB97M-V": 0.0}, "log10_rate_constant_per_second": {"r²SCAN+rVV10": [12.2, 12.1, 12.1, 12.1], "rev-vdW-DF2": [11.9, 11.9, 11.9, 11.9], "optB88-vdW": [11.4, 11.5, 11.6, 11.6], "HSE06-D3(BJ)": [11.7, 11.8, 11.8, 11.8], "ωB97M-V": [11.9, 12.0, 11.9, 11.9], "spread": [0.8, 0.6, 0.5, 0.5]}}, "log10_share_of_sites_taken_if_it_did_not_react": {"r²SCAN+rVV10": [-6.9, -6.9, -6.9, -6.9], "rev-vdW-DF2": [-6.6, -6.7, -6.7, -6.8], "optB88-vdW": [-6.1, -6.3, -6.4, -6.5], "HSE06-D3(BJ)": [-6.4, -6.6, -6.6, -6.6], "ωB97M-V": [-6.7, -6.7, -6.8, -6.8], "spread": [0.8, 0.6, 0.5, 0.4]}}, "reactions": [{"equation": "CH₃O₃S* + H₂ → MeSO₃H + H*", "vibrations": "calculated", "over_its_transition_state_from_the_bound_molecule": {"log10_prefactor_per_second_at_250_C": 8.9, "arrhenius_activation_energy_eV_at_250_C": {"r²SCAN+rVV10": 1.82, "rev-vdW-DF2": 1.75, "optB88-vdW": 1.86, "HSE06-D3(BJ)": 1.76, "ωB97M-V": 1.9}, "log10_rate_constant_per_second": {"r²SCAN+rVV10": [-12.8, -8.6, -5.8, -3.8], "rev-vdW-DF2": [-12.0, -7.9, -5.3, -3.3], "optB88-vdW": [-13.3, -9.0, -6.1, -4.1], "HSE06-D3(BJ)": [-12.1, -8.1, -5.3, -3.4], "ωB97M-V": [-13.7, -9.3, -6.4, -4.3], "spread": [1.7, 1.4, 1.1, 1.0]}}, "log10_reverse_rate_constant_per_second": {"r²SCAN+rVV10": [1.1, 3.0, 4.3, 5.2], "rev-vdW-DF2": [1.0, 2.9, 4.2, 5.2], "optB88-vdW": [0.3, 2.3, 3.7, 4.7], "HSE06-D3(BJ)": [0.5, 2.5, 3.9, 4.8], "ωB97M-V": [0.0, 2.1, 3.5, 4.6], "spread": [1.1, 0.9, 0.8, 0.6]}, "desorption_of_its_by_product": {"log10_prefactor_per_second_at_250_C": 16.2, "arrhenius_activation_energy_eV_at_250_C": {"r²SCAN+rVV10": 0.41, "rev-vdW-DF2": 0.35, "optB88-vdW": 0.52, "HSE06-D3(BJ)": 0.49, "ωB97M-V": 0.45}, "log10_rate_constant_per_second": {"r²SCAN+rVV10": [11.2, 12.2, 12.8, "at once"], "rev-vdW-DF2": [12.0, 12.8, "at once", "at once"], "optB88-vdW": [10.0, 11.2, 12.0, 12.5], "HSE06-D3(BJ)": [10.4, 11.5, 12.2, 12.7], "ωB97M-V": [10.9, 11.9, 12.6, 13.0], "spread": [2.0, 1.6, null, null]}}, "log10_chance_that_a_colliding_molecule_reacts_before_it_leaves": {"r²SCAN+rVV10": [-25.0, -20.8, -17.9, -15.9], "rev-vdW-DF2": [-23.8, -19.9, -17.2, -15.2], "optB88-vdW": [-24.6, -20.5, -17.7, -15.7], "HSE06-D3(BJ)": [-23.8, -19.8, -17.1, -15.2], "ωB97M-V": [-25.6, -21.3, -18.4, -16.3], "spread": [1.8, 1.5, 1.3, 1.1]}, "log10_rate_per_site_per_second": {"r²SCAN+rVV10": [-19.7, -15.6, -12.8, -10.7], "rev-vdW-DF2": [-18.6, -14.7, -12.0, -10.1], "optB88-vdW": [-19.4, -15.3, -12.5, -10.5], "HSE06-D3(BJ)": [-18.5, -14.6, -12.0, -10.0], "ωB97M-V": [-20.4, -16.1, -13.2, -11.1], "spread": [1.9, 1.5, 1.2, 1.1]}}]}, "run_times": ["r²SCAN+rVV10 relaxation, with the learned potential PET-MAD choosing the steps, 5 runs (108 to 117 atoms): 37 to 74 s each on 16 vCPUs (AMD EPYC, Intel Xeon).", "r²SCAN+rVV10 single point, with a search for lower electronic states, 8 runs (108 to 117 atoms): 45 to 84 s each on 16 vCPUs (AMD EPYC, Intel Xeon).", "r²SCAN+rVV10 relaxation of a molecule in the DFT code, with the learned potential PET-MAD choosing the steps, 2 runs (2 to 9 atoms): 13 to 21 s each on 8 vCPUs (AMD EPYC).", "r²SCAN+rVV10 single point of a molecule in the DFT code, with a search for lower electronic states, 2 runs (2 to 9 atoms): 18 to 22 s each on 8 vCPUs (AMD EPYC).", "search for the step's paths with the learned potential PET-MAD and D3(BJ) (117 atoms): 4,181 s on 32 vCPUs (AMD EPYC).", "r²SCAN+rVV10 search for saddles and their ends in the DFT code, with the learned potential PET-MAD choosing the steps (117 atoms): 1,476 s on 16 vCPUs (AMD EPYC).", "anneals by molecular dynamics, and relaxations with a learned potential, and not DFT (108 atoms): 53 s on one shared H100.", "rev-vdW-DF2 single point of a molecule in the DFT code, with a search for lower electronic states, 2 runs (2 to 9 atoms): 10 to 18 s each on 8 vCPUs (AMD EPYC).", "optB88-vdW single point of a molecule in the DFT code, with a search for lower electronic states, 2 runs (2 to 9 atoms): 10 to 22 s each on 8 vCPUs (AMD EPYC).", "HSE06-D3(BJ) single point of a molecule in the DFT code, with a search for lower electronic states, 2 runs (2 to 9 atoms): 9 to 21 s each on 8 vCPUs (AMD EPYC).", "ωB97M-V single point of a molecule in the DFT code, with a search for lower electronic states, 2 runs (2 to 9 atoms): 25 to 57 s each on 8 vCPUs (AMD EPYC).", "rev-vdW-DF2 single point, with a search for lower electronic states (115 atoms): 44 s on 16 vCPUs (AMD EPYC).", "optB88-vdW single point, with a search for lower electronic states (115 atoms): 52 s on 16 vCPUs (AMD EPYC).", "HSE06-D3(BJ) single point, with a search for lower electronic states (115 atoms): 14 s on one H200.", "ωB97M-V single point, with a search for lower electronic states (115 atoms): 25 s on one H200.", "rev-vdW-DF2 single points on 4 structures in the DFT code, with a search for lower electronic states (117 atoms): 128 s on 16 vCPUs (AMD EPYC).", "optB88-vdW single points on 4 structures in the DFT code, with a search for lower electronic states (117 atoms): 168 s on 16 vCPUs (AMD EPYC).", "HSE06-D3(BJ) single points on 4 structures in the DFT code, with a search for lower electronic states (117 atoms): 47 s on one H200.", "ωB97M-V single points on 4 structures in the DFT code, with a search for lower electronic states (117 atoms): 103 s on one H200.", "r²SCAN+rVV10 force constants by finite differences in the DFT code, 6 runs (108 to 117 atoms): 114 to 758 s each on 16 vCPUs (AMD EPYC, Intel Xeon).", "r²SCAN+rVV10 force constants by finite differences in the DFT code, 2 runs (2 to 9 atoms): 25 to 243 s each on 8 vCPUs (AMD EPYC)."]}